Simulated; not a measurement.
{"formula": "ZrRhGe", "space_group": "Pnma", "property": "phonon-limited electrical resistivity", "method": {"name": "Harmonic phonons and their coupling to the electrons by linear response in r²SCAN, without spin–orbit coupling, and then the Boltzmann equation, whose result our own script scales to the converged plasma energy", "program": "dft", "known_error": "In our tests it gave 0.35 to 1.6 times the measured resistivities of 37 compounds, and typically 0.85 times."}, "notes": ["The mesh of phonons stands for a supercell 11 Å wide. The electrons' smearing of 0.4 eV, with which the phonons were calculated, can hide a weak charge-density wave. For the sums over the Fermi surface, the phonons and their coupling were interpolated onto a much denser mesh.", "The resistivity that is given without an axis is the inverse of the conductivity's mean over directions, the mean free path is a mean too, and the plasma energy a root mean square.", "The mean free path isn't scaled to the converged plasma energy, and its convergence with the mesh for the Fermi surface wasn't checked. With an eighth of the points on the mesh for the Fermi surface, the resistivity comes out within 1%, and the wire's differs by under 1%. The full mesh's density of states is within 3% of the converged one. The phonons' own mesh wasn't refined. At q = (0, 0, 0.5), q = (0, 0.5, 0.5), q = (0.5, 0, 0.5) and q = (0.5, 0.5, 0.5) in the reciprocal axes of the cell that is given, where a distortion would double the primitive cell, the phonons are merely interpolated, so an instability there could be missed.", "In our tests on 20 superconductors, λ in r²SCAN was typically 1.5 times the value inferred from experiment."], "caution": "Some of these results are doubtful; see the notes after them.", "values": {"resistivity_300K_microohm_cm": 80, "resistivity_by_axis_300K_microohm_cm": {"a": 100, "b": 76, "c": 69}, "resistivity_rise_300K_percent_per_K": 0.36, "resistivity_77K_microohm_cm": 13, "resistivity_of_8nm_wire_along_best_of_three_axes_300K_microohm_cm": 83, "current_weighted_mean_free_path_300K_nm": 2.2, "drude_lifetime_300K_fs": 6.5, "electronic_thermal_conductivity_by_wiedemann_franz_300K_W_per_m_K": 9.1, "plasma_energy_eV": 3.1, "plasma_energy_by_axis_eV": {"a": 2.6, "b": 3.2, "c": 3.4}, "root_mean_square_fermi_speed_1e6_m_per_s": 0.32, "states_of_both_spins_at_fermi_level_per_eV_per_atom": 0.6, "electron_phonon_coupling_lambda": 0.62, "transport_electron_phonon_coupling": 0.65, "phonon_energy_below_which_half_of_the_transport_coupling_lies_meV": 16, "phonon_energy_below_which_half_of_the_resistivity_at_77K_lies_meV": 14}, "structure": {"cell": {"a": 6.628, "b": 3.998, "c": 7.569}, "sites": [["Zr", "4c", 0.0212, 0.25, 0.1922], ["Rh", "4c", 0.1449, 0.25, 0.5669], ["Ge", "4c", 0.2664, 0.25, 0.8858]], "relaxed_in": "r²SCAN", "starting_structure": "a calculated one from the Materials Project"}, "ground_state": {"method": "r²SCAN", "program": "dft", "energy_above_hull_meV_per_atom": 0, "magnetic_order": "none"}, "notes_on_the_results": {"notes": ["In μΩ cm, the resistivity is 1207 times the transport coupling, λ_tr, over the square of the plasma energy in eV, times 0.96 for how fully 300 K excites the phonons, and times 1.00 for the rest: the current favours the states that scatter least, and the bands change within kT of the Fermi level. The rise with temperature and the value at 77 K are by Ziman's formula, which at 77 K lay 10 to 80% above the full Boltzmann equation in our tests.", "The mean free path is so short that a real crystal's resistivity would begin to saturate, below the value given. The wire is a square one along c, the best of three directions at right angles, whose walls scatter every electron diffusely. Wires in other directions may differ: in our two tests on cubic metals, they gave up to 7% more in NiAl, and about twice as much in ReO₃.", "The remaining notes are on the crystal's structure and ground state.", "Learned potentials relaxed some other structures of this formula and put them higher, and DFT didn't calculate them, so one may still be lower."]}, "run_times": {"this_property": ["r²SCAN single point (12 atoms, 54 k-points): 9 s on 4 vCPUs (AMD EPYC).", "r²SCAN single point (12 atoms, 450 k-points): 11 s on 16 vCPUs (AMD EPYC).", "r²SCAN relaxation (12 atoms, 200 k-points, 3 steps): 11 s on 16 vCPUs (AMD EPYC).", "r²SCAN DFPT electron–phonon coupling with its ground state, Boltzmann resistivity and Eliashberg equations (12 atoms, 216 k-points, 8-point q-mesh, 4,096-point fine k- and q-mesh): 57 min on 60 vCPUs (Intel Xeon).", "Together these used 57 vCPU-hours."]}}